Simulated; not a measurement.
{"formula": "La2O2(SO4)", "space_group": "C2/c", "property": "point defect", "of": {"defect": "La vacancy"}, "method": {"name": "r²SCAN supercell at one k-point, searched from several starting structures in PBEsol, corrected for its size, and set against HSE06's band edges", "program": "VASP 6.6.1, with our DFT code for the band edges and the permittivity, and pydefect 0.10.1 for the correction", "known_error": "This sort of defect wasn't checked systematically, but donors' levels deeper than 0.1 eV were 0.4 eV from measured ones on average, and anion vacancies' 0.6 eV; formation energies were 0.5 eV off for Schottky and Frenkel pairs, nearly all in halides, and a like calculation of neutral oxygen vacancies was 0.8 eV off."}, "notes": ["Charges from +3 to −3 were calculated, in a supercell of 72 atoms whose images lie 9.6 Å apart. There, at one mean-value k-point, away from Γ, VASP relaxed 56 defect structures with PBEsol, and then, with r²SCAN, the best at each charge that the defect held. A relaxation stops, often at its first step in the second functional, once it is predicted to gain under 4 meV more in the first or 8 meV in the second, and that gain is counted. One that runs out of steps may have up to 50 meV left. The size correction (after Kumagai and Oba) uses a static permittivity of 10.3 to 17.3 by axis.", "The remaining notes are on the crystal's structure and ground state.", "The gap in r²SCAN is typically 20 to 30% too narrow, by our tests."], "caution": "Some of these results are doubtful; see the notes after them.", "structure": {"cell": {"a": 14.409, "b": 4.288, "c": 8.389, "beta": 107.05}, "sites": [["La", "8f", 0.1673, 0.0057, 0.0836], ["S", "4e", 0, 0.442, 0.25], ["O", "8f", 0.001, 0.2387, 0.3941], ["O", "8f", 0.0888, 0.3657, 0.7931], ["O", "8f", 0.2473, 0.4869, 0.6236]], "relaxed_in": "r²SCAN", "starting_structure": "a calculated one from the Materials Project"}, "values": {"host_band_gap_eV": 6.79, "stable_charges": null, "transition_levels": [{"charges": "+2/+1", "above_valence_band_eV": 1.33, "below_conduction_band_eV": 5.46}, {"charges": "+1/0", "above_valence_band_eV": 1.37, "below_conduction_band_eV": 5.42}, {"charges": "0/-1", "above_valence_band_eV": null, "below_conduction_band_eV": null}, {"charges": "-1/-3", "above_valence_band_eV": null, "below_conduction_band_eV": null}], "formation_energy_with_fermi_level_at_valence_band_top_eV": {"+2": 2.24, "+1": 3.58, "0": 4.95, "-1": null, "-2": 8.83, "-3": 10.68}, "formation_energy_with_fermi_level_in_mid_gap_eV": 0.49, "growth_for_these_energies": {"favours_the_defect": "most", "chemical_potentials_from_elements_at_0_K_eV": {"La": -8.38}, "in_equilibrium_with": ["O₂ gas at 1000 K and 1 bar", "solid La₂(SO₄)₃ (structure by analogy)"]}, "opposite_growth": {"chemical_potentials_from_elements_at_0_K_eV": {"La": -5.71}, "in_equilibrium_with": ["solid La₂O₃ from the Materials Project", "solid La₂O₂S from the Materials Project"], "adds_to_formation_energy_eV": 2.67}, "unpaired_electrons": {"+2": 1, "+1": 0, "0": 1, "-1": 0, "-3": 0}}, "ground_state": {"method": "r²SCAN", "program": "our DFT code", "energy_above_hull_meV_per_atom": 0, "magnetic_order": "none"}, "notes_on_the_results": {"notes": ["Aligned by the mean electrostatic potential, HSE06's valence-band top lies 0.68 eV below r²SCAN's, and its conduction-band bottom 0.79 eV above r²SCAN's, whose gap is 5.33 eV with the supercell's settings. Unless it is said below, a deep level stays put while those edges move, so its depth changes by that edge's shift.", "At a charge of −3, its 8 nearest O (at first 2.38 to 2.84 Å away) move by 0.1 to 0.4 Å outwards. At a charge of 0, with one unpaired electron and 94% of the atoms' spin on two O, one O atom nearby moves 1.3 Å, and then has 1 O at 1.34 Å. At a charge of +1, one O atom nearby moves 2.9 Å, into the empty site, and then has 2 O at 1.47 Å. At a charge of +2, with one unpaired electron and 94% of the atoms' spin on three O, one O atom nearby moves 2.9 Å, into the empty site, and then has 2 O at 1.36 Å.", "At a charge of −1 it or the atoms near it can rearrange, but the best such structure that was found misses being stable by 0.26 eV where it comes nearest: one O atom nearby moves 2.2 Å, and then has 1 O at 1.48 Å.", "The following capture's numbers are only for information, and aren't settled, since the energy of one of its two charges isn't. At a charge of 0 the defect can capture an electron from the conduction-band bottom, which frees 4.62 eV. The atoms then rearrange, by 15.6 amu^½ Å in mass-weighted distance, and give 1.52 eV to phonons, so the emission peaks at 3.11 eV. Of that relaxation, 0.34 eV is the correction for the cell's size, mostly for the ions' polarisation beyond it. The motion and its forces are only those within the cell. An atom moves by 1.5 Å or more, so that distance is too long if a like site lies nearer. By the forces that set off that motion, the phonons' mean energy is 83 meV, and so the Huang–Rhys factor is 18. That makes the band 0.84 eV wide at half its height in the cold, and 0.87 eV at 300 K. The two states' parabolas cross 1.6 eV up, which is the classical barrier to capture without light. Any error in HSE06's gap passes into these energies. This capture is at the level (0/−1), 2.17 eV above the valence-band top and 4.62 eV below the conduction-band bottom. That isn't among the levels above, since the state at a charge of −1 misses being stable by 0.26 eV where it comes nearest. In that state, one O atom nearby moves 2.2 Å, and then has 1 O at 1.48 Å.", "At a charge of +3 at least one starting structure didn't settle, or rearranged the whole cell, and is left out. At a charge of −1 or above, the vacancy's holes can bond the anions around it in many ways. So further starting structures brought those anions together, or moved one towards the empty site. The most promising new structures, if any, were also relaxed in r²SCAN, and count where it finds them clearly lower. A still lower one isn't ruled out. Much of the conduction-band bottom lies on La, whose 4f levels r²SCAN misplaces, so the defect's levels are less sure than usual.", "The closed shell at a charge of −1 came out unstable beside a stable open one, from whose structure it wasn't started. So a lower form or spin of it may have been missed, and its energy and levels aren't settled.", "These numbers aren't settled, and are only for information. The charges that came out stable are +2, +1, 0 and −3. With the Fermi level at the valence-band top, the formation energy came out at 7.11 eV at a charge of −1. Counted from the valence-band top, the runs put the level (0/−3) at 1.91 eV.", "With the Fermi level at the valence-band top, the formation energy is 3.60 eV at a charge of +3. By these runs that charge is never stable, and in a larger cell the defect may not keep it.", "O₂ is taken as no richer than at 1000 K and 1 bar, and all else is at 0 K. With the Fermi level less than 3.23 eV below the conduction-band bottom its energy is below zero, so it would form until it had pushed the Fermi level back.", "The size correction reaches 2.5 eV, so the energy at a charge of −3 is less sure. The charge +1 is stable by only 0.02 eV, which is within this method's error, so it may not be stable at all. Only the nearest neighbours are listed, so longer bonds may be left out. HSE06 often makes so wide a gap too narrow, by a few tenths of an eV or, in the widest, by over 2 eV, so levels may lie further from one edge or both than is given, and one just inside the true gap may be missed. The edges' error also passes into the formation energies of charged states, and of those with a shallow or localised carrier."]}, "run_times": {"this_property": ["Our DFT code, r²SCAN single point (18 atoms, 36 k-points): 9 s on 4 vCPUs (AMD EPYC).", "Our DFT code, HSE06 single point with band energies (18 atoms, 30 k-points, bands at 3 k-points): 90 s on 16 vCPUs (AMD EPYC).", "Our DFT code, r²SCAN single point with band energies (18 atoms, 80 k-points, bands at 4 k-points): 16 s on 4 vCPUs (AMD EPYC).", "Our DFT code, r²SCAN DFPT Γ-point phonons, permittivity and Born charges with their ground state (18 atoms, 36 k-points, further k-points of its own for the field's response): 34 s on 16 vCPUs (AMD EPYC).", "pydefect, finite-size charge corrections, 68 runs: 2 to 6 s each on 4 vCPUs, summing to 3.1 min.", "Its runs, timed or not, include those on the perfect crystal, and any on an element, but not those behind its hull of competing phases."]}}